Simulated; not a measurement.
{"formula": "Sr2Al6O11", "space_group": "Pnnm", "property": "relaxed structure and formation energy", "method": {"name": "r²SCAN", "program": "dft", "known_error": "On oxides and halides in our tests, it missed measured formation enthalpies by 0.07 eV per atom and volumes by 1% on average. Its competing phases and elements may have used one too. Put on one zero, their energies agreed within 0.13 meV per atom in nine of ten, but about one magnetic run in fifty ended in another state."}, "notes": ["The hull is built from a list of measured and predicted phases of these elements, in the same method. Most of those were relaxed by a learned potential and then loosely by DFT, which in a few left the potential's cell as it was.", "A label such as Sr1 counts that element's sites, in the structure's order.", "The formation energy is relative to fcc Sr (ferromagnetic in r²SCAN, unlike the real metal; the moments lower that metal by about 8 meV per Sr atom), fcc Al and O₂ molecules.", "Our list of phases has no other structure of this formula, so none was compared.", "The gap in r²SCAN is typically 20 to 30% too narrow, by our tests."], "structure": {"cell": {"a": 4.883, "b": 21.936, "c": 8.404}, "sites": [["Sr", "4g", 0.0392, 0.1545, 0], ["Sr", "4g", 0.3818, 0.6386, 0], ["Al", "2a", 0, 0, 0], ["Al", "2c", 0, 0.5, 0], ["Al", "4e", 0, 0, 0.3331], ["Al", "8h", 0.0085, 0.4256, 0.321], ["Al", "8h", 0.1191, 0.286, 0.2054], ["O", "4g", 0.062, 0.2966, 0], ["O", "4g", 0.3294, 0.4551, 0], ["O", "4g", 0.3267, 0.0558, 0], ["O", "8h", 0.0033, 0.6537, 0.3187], ["O", "8h", 0.0246, 0.7843, 0.2629], ["O", "8h", 0.1504, 0.9513, 0.163], ["O", "8h", 0.1773, 0.5482, 0.1583]], "relaxed_in": "r²SCAN", "before_relaxation": {"source": "a measured one from the Crystallography Open Database", "space_group": "Pnnm", "cell": {"a": 4.884, "b": 21.914, "c": 8.404}, "sites": [["Sr", "4g", 0.0346, 0.1555, 0], ["Sr", "4g", 0.3792, 0.6392, 0], ["Al", "2a", 0, 0, 0], ["Al", "2c", 0, 0.5, 0], ["Al", "4e", 0, 0, 0.3308], ["Al", "8h", 0.0138, 0.4249, 0.3188], ["Al", "8h", 0.12, 0.2851, 0.2009], ["O", "4g", 0.068, 0.2967, 0], ["O", "4g", 0.316, 0.4545, 0], ["O", "4g", 0.322, 0.0605, 0], ["O", "8h", 0.005, 0.6546, 0.327], ["O", "8h", 0.049, 0.7802, 0.26], ["O", "8h", 0.162, 0.9505, 0.1558], ["O", "8h", 0.178, 0.547, 0.1579]]}}, "values": {"formation_energy_eV_per_atom": -3.332, "energy_above_hull_meV_per_atom": 0, "cohesive_energy_eV_per_atom": 6.3, "band_gap_eV": 4.93, "gap_is_direct": true, "least_direct_gap_eV": 4.93, "density_g_per_cm3": 3.79, "volume_Å3_per_atom": 11.84, "magnetic_order": "none", "dimensions_of_bonding": 3, "is_polar": false, "nearest_neighbours_Å": {"Al–O": 1.74, "Sr–O": 2.49}, "neighbours": {"Sr1": "10 O at 2.58 to 3.12 Å", "Sr2": "7 O (6 at 2.49 to 2.70 and 1 at 3.07 Å) [2 more O at 3.27 Å]", "Al1 and Al3": "6 O at 1.89 to 2.01 Å [AlO₆ octahedron, angles 84 to 95°]", "Al2": "6 O (2 at 1.89 and 4 at 1.91 Å) [AlO₆ octahedron, angles 84 to 96°]", "Al4 and Al5": "4 O at 1.74 to 1.79 Å [AlO₄ tetrahedron, angles 103 to 117°]", "O1": "2 Al at 1.76 Å (156° apart) and 3 Sr (1 at 2.59, 1 at 3.07 and 1 at 3.12 Å)", "O2": "3 Al (1 at 1.89 and 2 at 1.91 Å) and 1 Sr at 2.49 Å", "O3": "3 Al (2 at 1.79 and 1 at 2.01 Å, the nearest two 114° apart) and 1 Sr at 2.58 Å", "O4": "2 Al at 1.74 Å (139° apart) and 2 Sr at 2.70 and 3.06 Å", "O5": "2 Al at 1.76 Å (117° apart) and 2 Sr at 2.60 and 2.70 Å", "O6 and O7": "3 Al at 1.74 to 1.93 Å and 1 Sr at 2.59 to 2.85 Å"}, "shortest_distances_of_other_pairs_Å": {"Al–Al": 2.8, "Sr–Al": 3.26}, "lowest_mixture_of_other_formulas": [{"formula": "Sr4Al14O25", "space_group": "Pmma", "share_of_atoms": 0.754, "formation_energy_eV_per_atom": -3.331, "structure_is_from": "the Materials Project"}, {"formula": "SrAl2O4", "space_group": "P2_1", "share_of_atoms": 0.246, "formation_energy_eV_per_atom": -3.323, "structure_is_from": "the Materials Project"}], "energy_above_that_mixture_meV_per_atom": -3}, "measured": ["Measured at an unlisted temperature: a = 4.884 Å, b = 21.914 Å and c = 8.404 Å (Takeda et al., Journal of the Japan Society of Powder and Powder Metallurgy, 2002; COD 1533523). The relaxed volume is 0.1% larger. In the measured cell, the relaxed fractional coordinates put every atom within 0.16 Å of its measured place.", "Measured: volume 11.84 Å³/atom (diffraction)."], "notes_on_the_results": {"notes": ["DFT reaches this structure both by itself and after a learned potential has taken the relaxation's first steps. No distortion of lower symmetry was looked for, except any that an order of spins or orbitals brings, so the crystal may be unstable against one.", "Through its 10 O, Sr1 shares a face with 1 Al, edges with 2 Sr and 8 Al, and corners with 4 Sr and 4 Al. Through its 7 O, Sr2 shares edges with 5 Al, and corners with 6 Sr and 7 Al. Through its 4 to 6 O, each Al shares faces with 0 to 2 Sr, edges with 0 to 3 Sr and 0 to 4 Al, and corners with 0 to 3 Sr and 4 to 8 Al (Al–O–Al 114 to 156°).", "The relaxed crystal is itself among the listed phases, one from the Materials Project, and the Materials Project or the COD lists a sample in its space group.", "No moments survive from a start with parallel spins.", "The band gap is direct, at Γ. The valence bands are as high at the zone-boundary point k = (0, 0, 0.5), to within 0.01 eV. Here k is in the reciprocal axes of the conventional cell."]}, "run_times": {"relaxation_and_ground_state": ["The learned potential PET-MAD, first guess at the structure, which DFT may not use (76 atoms): 19 s on 4 vCPUs (AMD EPYC).", "r²SCAN single point, 3 runs (76 atoms): from 25 s (12 k-points, spin-polarised) to 31 s (48 k-points) on 16 vCPUs (AMD EPYC), summing to 81 s.", "r²SCAN relaxation, 2 runs (76 atoms, 5 steps): 18 s (8 k-points) and 19 s (12 k-points) on 16 vCPUs (AMD EPYC).", "r²SCAN single point with band energies, 2 runs (76 atoms, 12 k-points): 23 s (bands at 14 k-points) and 29 s (bands at 44 k-points) on 16 vCPUs (AMD EPYC).", "Together these used 47 vCPU-minutes."]}}